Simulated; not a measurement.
{"formula": "LiAc4Ti3O12", "space_group": "P-1", "property": "altermagnetism and spin splitting", "method": {"name": "r²SCAN+U (U = 1.4 eV on Ti)", "program": "dft", "known_error": "Its classing of a given order agreed with a second analysis for all 137 antiferromagnets in our tests, so it is as sure as the calculated order and structure."}, "notes": ["These values belong to the calculated collinear order, which may well not be the real one, and another order would have others.", "The values leave out spin–orbit coupling.", "The remaining notes are on the crystal's structure and ground state.", "r²SCAN+U can choose the wrong magnetic order, or give one to a crystal that really has none.", "A U can give moments to a compound with one d electron that really has none, as it does the metal SrVO₃, and VO₂, whose ions really pair."], "values": {"is_altermagnet": false, "largest_spin_moment_within_a_sphere_μB": 0.62}, "structure": {"cell": {"a": 5.63, "b": 5.691, "c": 7.965, "alpha": 89.87, "beta": 90.7, "gamma": 89.82}, "sites": [["Li", "1a", 0, 0, 0], ["Ac", "2i", 0.0098, 0.4988, 0.2391], ["Ac", "2i", 0.4876, 0.9963, 0.7616], ["Ti", "1b", 0, 0, 0.5], ["Ti", "1e", 0.5, 0.5, 0], ["Ti", "1h", 0.5, 0.5, 0.5], ["O", "2i", 0.0068, 0.0601, 0.7369], ["O", "2i", 0.2287, 0.7328, 0.5339], ["O", "2i", 0.2552, 0.7353, 0.9736], ["O", "2i", 0.2683, 0.2241, 0.4674], ["O", "2i", 0.2636, 0.2581, 0.027], ["O", "2i", 0.4983, 0.4463, 0.75]], "relaxed_in": "r²SCAN+U (U = 1.4 eV on Ti)", "starting_structure": "a guess, made by putting other elements into another crystal's structure, and relaxing or resizing it with learned potentials"}, "ground_state": {"method": "r²SCAN+U", "program": "dft", "energy_above_hull_meV_per_atom": 0, "magnetic_order": "antiferromagnetic"}, "notes_on_the_results": {"notes": ["In the calculated order, spins are opposed in all of the Ti3–Ti3 pairs at 5.63 Å and in all at 5.69 Å. An element's sites are numbered as they come in the structure. The real crystal's pattern can be another.", "It isn't an altermagnet, since a translation takes one spin's atoms to the other's, which makes the two spins' bands the same at every k-point. None of the orders that were searched is one."]}}